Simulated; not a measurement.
{"title": "On bare α-Al₂O₃(0001), MoF₆ hands one F to one Al atom, while the rest of it bonds to an O atom", "sort": "barrier of a ligand's transfer to an oxide", "process": "A model of a step in thermal atomic layer etching. Materials and reagents are varied systematically, so this pair needn't be a known or workable etch.", "equation": "O* + MoF₆ → O–MoF₅* + F*", "notation": "A star marks what is bound to the surface. Each gas is the one written molecule, though some would condense or form dimers, as those of Al and Ga do strongly.", "surface": "bare α-Al₂O₃(0001). The reacting atom is one of the top Al atoms, chosen for its low coordination. It starts with 3 O as neighbours. Only paths that hand the ligand to that atom were searched.", "series": [{"series": "On oxides, MoF₆ hands one F to a metal atom, while the rest of it bonds to an O atom", "what_changes": "the surface", "here": "bare α-Al₂O₃(0001)"}, {"series": "On bare α-Al₂O₃(0001), a reagent hands one F to one Al atom, while the rest of it bonds to an O atom", "what_changes": "the reagent", "here": "MoF₆"}], "method": {"slab": "The slab was cut from the bulk crystal, with 4 Al–O₃–Al layers, of which the lowest is held. Its back is bare and relaxed. For this record DFT relaxed all but the 35 held atoms of the slab's 140 (Al₅₆O₈₄), in a periodic cell of 12.58 by 12.58 Å at 120° (1.37 nm²) that is 25 Å high.", "dft": "Plane-wave PAW DFT, with a cutoff of 570 eV (around which the plane waves fade out), the Γ point alone, Gaussian smearing of 0.02 eV and a dipole correction. Each gas is one molecule in a box, at the same cutoff. Structures were converged on r²SCAN+rVV10's own forces, to 0.03 eV/Å unless a doubt says otherwise, by our optimiser, in which a learned potential only chooses the next point. Each energy is then a single point with a search for lower electronic states, magnetic ones included. The values in HSE06-D3(BJ), rev-vdW-DF2, RPBE and ωB97M-V are such single points on r²SCAN+rVV10's structures, and not those methods' own minima or saddles. RPBE has no dispersion term, so can put a state that dispersion binds, as it does a large adsorbed molecule, far too high.", "search": "Paths were searched with the potential PET-MAD (PET-MAD-S 1.6, learned from r²SCAN without spin), with D3(BJ) added. From 48 choices of reacting atoms it relaxed 302 poses with the bonds half made, tried to climb from 46 of them to saddles, and drove the bonds from 30 other starts, and found 23 paths, repeats included. The choices were of these sorts: Mo goes to a bridging O of the same Al atom; Mo goes to a bridging O that isn't bonded to that Al atom. 2 of the lowest paths were then tried in the DFT run that was kept. The record gives one that runs downhill from the gas if there is one, and otherwise the lowest, preferring those without side reactions. Each saddle has a negative curvature in DFT, and was followed down on both sides. A lower path, or another reaction altogether, may exist. Any barrier between the gas and the path's start wasn't searched for in DFT.", "zero_point_terms": "They are harmonic, from the vibrations of 15 atoms at and around the reacting bonds, with all the others held.", "warnings": "The optimiser's points go through the program's interface for dynamics, which can warn of a trajectory's energy whenever the search jumps to an unrelated structure. A real change of electronic state at a given structure shows against its single point, and is then listed as a doubt."}, "known_errors": ["This sort of step hasn't been checked against measurements on surfaces.", "A search with twice the effort and another seed led DFT to a highest saddle or a product over 0.1 eV lower in 8 of 28 repeated cases (by up to 1.19 eV), and to another sort of outcome in 3. On bare oxides alone, it found a lower one in 4 of 7. A finer k-mesh changed 14 cases' energies by 0.003 eV on average (0.4% of their mean size), and by at most 0.01.", "Molecules and crystals passed our check of the changes between like cases, against measured or tabulated enthalpies, which include the vibrations that these energies lack. r²SCAN+rVV10's mean errors, with their shares of the enthalpies' mean size, were 0.17 eV (5%) for 19 sublimations of halides, 0.10 eV (9%) for 13 gaseous dimers and adducts, 0.31 eV (33%) for 9 gas reactions that each exchange two to four F for Cl (half of it from InF₃ alone) and 0.33 eV (35%) for 4 reactions that form gaseous acetylacetonates. In the first two groups its values mostly lie above the enthalpies. On r²SCAN+rVV10's structures the four shares were 4, 8, 50 and 52% in HSE06-D3(BJ); 11, 10, 39 and 46% in rev-vdW-DF2; 43, 42, 41 and 53% in RPBE; 4, 5, 35 and 24% in ωB97M-V.", "Energies are electronic ones, extrapolated to no smearing, with no zero-point, thermal or entropy terms and no spin–orbit coupling. They hold for this slab and coverage, and the slab's size wasn't varied for this case.", "Products in which the halogen has also taken the site of one of the surface's O weren't sought, so the series leave out the few that turned up. "], "doubts": ["Some of these results are doubtful; see the notes after them."], "reacting_bonds": {"site_and_mechanism": "Mo goes to a bridging O that isn't bonded to that Al atom", "bonds_to_form": ["F146–Al139", "Mo141–O133"], "bonds_to_break": ["Mo141–F146"]}, "outcome": "One saddle was found on the path.", "values": [{"quantity": "barrier", "definition": "The energy of the saddle less that of the path's start.", "eV": {"r²SCAN+rVV10": 0.07, "HSE06-D3(BJ)": 0.02, "rev-vdW-DF2": 0.0, "RPBE": -0.19, "ωB97M-V": 0.02}, "agreement": "The slab's 4 methods with dispersion span 0.07 eV. RPBE, without dispersion, has the opposite sign to r²SCAN+rVV10.", "zero_point_term_to_add_eV": {"r²SCAN+rVV10": -0.02}}, {"quantity": "saddle's energy from the gas", "definition": "The energy of the saddle less that of the reactants apart. It's negative where the saddle lies below the gas's level.", "eV": {"r²SCAN+rVV10": -2.31, "HSE06-D3(BJ)": -2.19, "rev-vdW-DF2": -2.05, "RPBE": -1.34, "ωB97M-V": -2.27}, "agreement": "The slab's 4 methods with dispersion agree on the sign, and span 0.26 eV, or 11% of r²SCAN+rVV10's value. RPBE, without dispersion, has the same sign as r²SCAN+rVV10.", "zero_point_term_to_add_eV": {"r²SCAN+rVV10": 0.01}}, {"quantity": "reverse barrier, with further reactions", "definition": "The energy of the saddle less that of the path's end. It isn't that of the equation as written, since other bonds have changed too (in the path's end, O119–Mo141, O126–Mo141 and Al135–F147 formed, and Mo141–F147 parted).", "eV": {"r²SCAN+rVV10": 2.07, "HSE06-D3(BJ)": 2.1, "rev-vdW-DF2": 1.96, "RPBE": 1.58, "ωB97M-V": 2.04}, "agreement": "The slab's 4 methods with dispersion span 0.14 eV, or 7% of r²SCAN+rVV10's value.", "zero_point_term_to_add_eV": {"r²SCAN+rVV10": 0.0}}, {"quantity": "largest rise", "definition": "Each method's own largest rise from one state to a later one, between the reactants and the products, among the states that it calculated. In r²SCAN+rVV10 it's from the path's start to the saddle.", "eV": {"r²SCAN+rVV10": 0.07, "HSE06-D3(BJ)": 0.02, "rev-vdW-DF2": 0.0, "RPBE": 0.0, "ωB97M-V": 0.02}, "agreement": "The slab's 4 methods with dispersion span 0.07 eV.", "zero_point_term_to_add_eV": {"r²SCAN+rVV10": -0.02}}, {"quantity": "adsorption energy", "definition": "The energy of the path's start less that of the reactants apart. It's negative where the gas binds. That state is a chemically bound adduct, with Mo141–O126 formed. Only places near the reacting sites were searched.", "eV": {"r²SCAN+rVV10": -2.39, "HSE06-D3(BJ)": -2.2, "rev-vdW-DF2": -2.04, "RPBE": -1.14, "ωB97M-V": -2.29}, "agreement": "The slab's 4 methods with dispersion agree on the sign, and span 0.35 eV, or 15% of r²SCAN+rVV10's value. RPBE, without dispersion, has the same sign as r²SCAN+rVV10.", "zero_point_term_to_add_eV": {"r²SCAN+rVV10": 0.03}}, {"quantity": "reaction energy, with further reactions", "definition": "The energy of the path's end less that of the reactants apart. It's negative where the step releases energy. The product is the minimum in which this path ends, and may not be the lowest. It isn't that of the equation as written, since other bonds have changed too (in the path's end, O119–Mo141, O126–Mo141 and Al135–F147 formed, and Mo141–F147 parted).", "eV": {"r²SCAN+rVV10": -4.38, "HSE06-D3(BJ)": -4.28, "rev-vdW-DF2": -4.0, "RPBE": -2.92, "ωB97M-V": -4.31}, "agreement": "The slab's 4 methods with dispersion agree on the sign, and span 0.38 eV, or 9% of r²SCAN+rVV10's value. RPBE, without dispersion, has the same sign as r²SCAN+rVV10.", "zero_point_term_to_add_eV": {"r²SCAN+rVV10": 0.01}}], "notes": ["Where two minima follow each other on the path, the saddle between them wasn't located. They can differ in conformation or in bonding.", "No rate is given, since the barrier or the vibrations that were calculated don't support one."], "states": {"about": "All of these are r²SCAN+rVV10's, unless a key names another method. An atom's number is its place in the cell, and a bonded neighbour is any atom within about 1.3 times the sum of the covalent radii, which at a saddle can be a mere contact. Energies count from the surface before the step, with any arriving gas far away. An imaginary wavenumber is from DFT's curvature along a direction that the optimiser's model gave, so its size is a lower limit. A slab's gap and edges are those of the whole thin slab at its k-points, surface states and underside included, so they aren't the material's own. Where a molecule has no bound empty level, its LUMO is a state of its box. The dipole is the whole cell's, and is positive where its positive end is on top.", "in_order": [{"state": "the surface before the step", "is": "a minimum", "bonded_neighbours_Å": {"O133": "Al135 1.69, Al107 1.80, Al105 1.89", "Al139": "O126 1.69, O130 1.69, O118 1.69"}, "bader_charges_e": {"O133": -1.71, "Al139": 2.55}, "gap_eV": {"r²SCAN+rVV10": 5.37, "HSE06-D3(BJ)": 6.18}, "band_edges_from_the_vacuum_eV": {"r²SCAN+rVV10": {"highest_filled": -6.65, "lowest_empty": -1.28}, "HSE06-D3(BJ)": {"highest_filled": -7.37, "lowest_empty": -1.19}}, "dipole_e_Å": 0.01}, {"state": "the arriving gas", "is": "a molecule of MoF₆", "lengths_Å": {"Mo141–F146": 1.83}, "bonded_neighbours_Å": {"Mo141": "F144 1.83, F147 1.83, F146 1.83, F142 1.83, F145 1.83, F143 1.83", "F146": "Mo141 1.83"}, "bader_charges_e": {"Mo141": 3.25, "F146": -0.54}, "homo_lumo_gap_eV": {"r²SCAN+rVV10": 4.87, "HSE06-D3(BJ)": 6.23}}, {"state": "the path's start", "is": "a minimum", "energy_eV": -2.39, "lengths_Å": {"F146–Al139": 1.73, "Mo141–O133": 4.05, "Mo141–F146": 2.29}, "bonded_neighbours_Å": {"O133": "Al135 1.71, Al107 1.80, Al105 1.90", "Al139": "O118 1.70, O130 1.71, O126 1.91, F146 1.73", "Mo141": "O126 1.82, F145 1.84, F142 1.84, F147 1.84, F144 1.86, F143 2.13, F146 2.29", "F146": "Al139 1.73, Mo141 2.29"}, "bader_charges_e": {"O133": -1.71, "Al139": 2.59, "Mo141": 3.11, "F146": -0.81, "sum over the atoms from the gas": -0.68}, "gap_eV": {"r²SCAN+rVV10": 1.52, "HSE06-D3(BJ)": 2.56}, "dipole_e_Å": -0.52, "other_bonds_since_the_reactants": "O126–Mo141 and Al140–F143 formed, and Al105–O126 and Al112–O126 parted"}, {"state": "the saddle", "is": "a saddle", "energy_eV": -2.31, "lengths_Å": {"F146–Al139": 1.68, "Mo141–O133": 4.19, "Mo141–F146": 2.81}, "angles_deg": {"Mo141–F146–Al139": 86, "F146–Mo141–O133": 68}, "imaginary_wavenumber_per_cm": 64, "bonded_neighbours_Å": {"O133": "Al135 1.71, Al107 1.80, Al105 1.89", "Al139": "F146 1.68, O118 1.71, O130 1.72, O126 1.95", "Mo141": "O126 1.78, F144 1.84, F147 1.84, F145 1.84, F142 1.85, F143 2.11", "F146": "Al139 1.68"}, "bader_charges_e": {"O133": -1.71, "Al139": 2.59, "Mo141": 3.1, "F146": -0.87, "sum over the atoms from the gas": -0.76}, "gap_eV": {"r²SCAN+rVV10": 1.63, "HSE06-D3(BJ)": 2.67}, "dipole_e_Å": -0.62, "other_bonds_since_the_reactants": "O126–Mo141 and Al140–F143 formed, and Al105–O126 and Al112–O126 parted"}, {"state": "intermediate 1", "is": "a minimum", "energy_eV": -2.61, "lengths_Å": {"F146–Al139": 1.66, "Mo141–O133": 3.95, "Mo141–F146": 3.61}, "bonded_neighbours_Å": {"O133": "Al135 1.71, Al107 1.80, Al105 1.90", "Al139": "F146 1.66, O118 1.72, O130 1.73, O126 1.94", "Mo141": "O126 1.76, F144 1.81, F145 1.84, F147 1.84, F142 1.87, F143 2.08", "F146": "Al139 1.66"}, "bader_charges_e": {"O133": -1.71, "Al139": 2.6, "Mo141": 3.12, "F146": -0.87, "sum over the atoms from the gas": -0.79}, "gap_eV": {"r²SCAN+rVV10": 1.5, "HSE06-D3(BJ)": 2.6}, "dipole_e_Å": -0.72, "other_bonds_since_the_reactants": "O126–Mo141 and Al140–F143 formed, and Al105–O126 and Al112–O126 parted"}, {"state": "the path's end", "is": "a minimum", "energy_eV": -4.38, "lengths_Å": {"F146–Al139": 1.64, "Mo141–O133": 2.09, "Mo141–F146": 3.84}, "bonded_neighbours_Å": {"O133": "Al107 1.91, Al135 1.92, Al105 2.07, Mo141 2.09", "Al139": "F146 1.64, O118 1.72, O130 1.73, O125 1.90", "Mo141": "O126 1.78, O133 2.09, O119 2.19, F145 1.83, F144 1.83, F142 1.84, F143 2.19", "F146": "Al139 1.64"}, "bader_charges_e": {"O133": -1.52, "Al139": 2.59, "Mo141": 3.01, "F146": -0.88, "sum over the atoms from the gas": -1.17}, "gap_eV": {"r²SCAN+rVV10": 1.67, "HSE06-D3(BJ)": 2.78}, "dipole_e_Å": -1.01, "other_bonds_since_the_reactants": "O119–Mo141, O125–Al139, O126–Mo141, Al135–F147 and Al140–F143 formed, and Al105–O126, O126–Al139 and Mo141–F147 parted"}]}, "structures": {"about": "Positions in Å of the reacting groups and the atoms that hold them, with the vacuum along +z. The minima and saddles are r²SCAN+rVV10's. The slab is periodic in its plane, so two bonded atoms may be printed a cell apart.", "the path's start": "Al105 -2.60 6.83 11.25; Al107 -0.96 4.66 11.75; O118 -2.08 3.57 12.58; O119 -2.97 8.16 12.47; O125 -2.99 1.15 12.65; O126 -4.14 5.69 13.42; O130 -4.87 3.09 12.64; O133 -1.40 6.20 12.57; Al135 -0.06 7.23 12.79; Al139 -3.55 3.87 13.38; Al140 -4.47 8.76 13.08; Mo141 -4.50 6.06 15.16; F142 -4.41 5.63 16.95; F143 -4.28 8.14 14.74; F144 -5.68 4.62 15.14; F145 -6.10 6.93 15.44; F146 -3.35 4.09 15.08; F147 -2.74 6.49 15.49", "the saddle": "Al105 -2.60 6.83 11.25; Al107 -0.97 4.65 11.75; O118 -2.09 3.57 12.57; O119 -2.98 8.15 12.48; O125 -2.99 1.15 12.65; O126 -4.12 5.58 13.62; O130 -4.87 3.08 12.65; O133 -1.40 6.20 12.57; Al135 -0.06 7.23 12.79; Al139 -3.52 3.73 13.49; Al140 -4.48 8.76 13.09; Mo141 -4.64 6.13 15.23; F142 -4.71 6.01 17.08; F143 -4.34 8.16 14.78; F144 -5.63 4.58 15.37; F145 -6.30 6.92 15.14; F146 -3.28 3.67 15.15; F147 -2.88 6.44 15.64", "the path's end": "Al105 -2.66 6.81 11.18; Al107 -0.96 4.70 11.81; O118 -2.06 3.55 12.57; O119 -2.99 8.11 12.58; O125 -3.04 1.21 12.74; O126 -3.90 5.87 12.92; O130 -4.85 3.02 12.63; O133 -1.37 6.32 12.72; Al135 0.16 7.32 13.32; Al139 -3.37 2.92 13.51; Al140 -4.58 8.83 13.08; Mo141 -2.86 6.59 14.16; F142 -1.88 7.97 14.88; F143 -4.29 8.17 14.66; F144 -1.77 5.29 14.86; F145 -3.89 6.02 15.55; F146 -3.37 2.92 15.15; F147 0.45 7.17 14.95"}, "notes_on_the_results": {"doubts": ["By the path's end, O119–Mo141, O126–Mo141 and Al135–F147 formed, and Mo141–F147 parted too. The equation doesn't show that, and the energies include it.", "In the path's start a ligand has all but passed to the reacting atom, so the adsorption energy includes most of its transfer.", "By the saddle, O126–Mo141 formed too. The equation doesn't show that, so the barrier may be partly another reaction's."]}, "run_times": ["search for a molecule's low forms with the learned potential OrbMol-v2 (7 atoms): 17 s on 8 vCPUs (Intel Xeon).", "search for the step's paths with the learned potential PET-MAD and D3(BJ), 2 runs (147 atoms): 6,703 to 6,827 s each on 16 vCPUs (AMD EPYC, Intel Xeon).", "r²SCAN+rVV10 relaxation, with the learned potential PET-MAD choosing the steps, 10 runs (140 to 147 atoms): 31 to 447 s each on 16 vCPUs (AMD EPYC, Intel Xeon).", "r²SCAN+rVV10 single point, with a search for lower electronic states, 14 runs (140 to 147 atoms): 43 to 232 s each on 16 vCPUs (AMD EPYC, Intel Xeon, Intel Xeon 6975P-C).", "r²SCAN+rVV10 relaxation of a molecule in the DFT code, with the learned potential PET-MAD choosing the steps (7 atoms): 23 s on 8 vCPUs (AMD EPYC).", "r²SCAN+rVV10 single point of a molecule in the DFT code, with a search for lower electronic states (7 atoms): 30 s on 8 vCPUs (AMD EPYC).", "r²SCAN+rVV10 search for saddles and their ends in the DFT code, with the learned potential PET-MAD choosing the steps, 2 runs (147 atoms): 4,624 to 8,516 s each on 16 vCPUs (AMD EPYC).", "search for the lowest product with the learned potential PET-MAD and D3(BJ) (147 atoms): 793 s on 16 vCPUs (AMD EPYC).", "rev-vdW-DF2 single point of a molecule in the DFT code, with a search for lower electronic states (7 atoms): 23 s on 8 vCPUs (Intel Xeon).", "RPBE single point of a molecule in the DFT code, with a search for lower electronic states (7 atoms): 14 s on 8 vCPUs (Intel Xeon).", "HSE06-D3(BJ) single point of a molecule in the DFT code, with a search for lower electronic states (7 atoms): 9 s on one H200.", "ωB97M-V single point of a molecule in the DFT code, with a search for lower electronic states (7 atoms): 81 s on 16 vCPUs (Intel Xeon).", "rev-vdW-DF2 single point, with a search for lower electronic states, 3 runs (140 to 147 atoms): 40 to 98 s each on 16 vCPUs (AMD EPYC, Intel Xeon).", "RPBE single point, with a search for lower electronic states, 3 runs (140 to 147 atoms): 20 to 80 s each on 16 vCPUs (AMD EPYC, Intel Xeon).", "HSE06-D3(BJ) single point, with a search for lower electronic states (140 atoms): 11 s on one H200.", "ωB97M-V single point, with a search for lower electronic states (140 atoms): 20 s on one H200.", "HSE06-D3(BJ) single point, with a search for lower electronic states, 2 runs (147 atoms): 285 to 334 s each on 16 vCPUs (Intel Xeon).", "ωB97M-V single point, with a search for lower electronic states, 2 runs (147 atoms): 548 to 571 s each on 16 vCPUs (AMD EPYC).", "r²SCAN+rVV10 force constants by finite differences in the DFT code, 8 runs (140 to 147 atoms): 255 to 2,997 s each on 16 vCPUs (AMD EPYC, AMD EPYC 9755, Intel Xeon, Intel Xeon 6975P-C).", "r²SCAN+rVV10 force constants by finite differences in the DFT code (7 atoms): 143 s on 8 vCPUs (AMD EPYC).", "rev-vdW-DF2 single points on 4 structures in the DFT code, with a search for lower electronic states (147 atoms): 286 s on 16 vCPUs (AMD EPYC 9755).", "RPBE single points on 4 structures in the DFT code, with a search for lower electronic states (147 atoms): 209 s on 16 vCPUs (Intel Xeon 6975P-C).", "HSE06-D3(BJ) single points on 4 structures in the DFT code, with a search for lower electronic states (147 atoms): 54 s on one H100.", "ωB97M-V single points on 4 structures in the DFT code, with a search for lower electronic states (147 atoms): 90 s on one H100."]}